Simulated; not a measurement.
{"formula": "Sn2VF6", "space_group": "C2/m", "property": "relaxed structure and formation energy", "method": {"name": "r²SCAN+U+rVV10 (U = 1 eV on V)", "program": "dft", "known_error": "On oxides and halides with a U in our tests, it missed measured formation enthalpies by 0.03 eV per atom and volumes by 2% on average; but in 131 F-rich crystals, r²SCAN+rVV10, mostly without a U, made every volume smaller than the measured one, by 6% on average. Its competing phases and elements may have used any of our builds. Put on one zero, their energies agreed within 0.13 meV per atom in nine of ten, but about one magnetic run in fifty ended in another state."}, "notes": ["A learned potential took the relaxation's first steps, and DFT finished it. No distortion of lower symmetry was looked for, except any that an order of spins or orbitals brings, so the crystal may be unstable against one.", "The values with spin–orbit coupling rest on a further run, with no atom moved and the spins started along c. All the others leave it out.", "The hull is built from a list of measured and predicted phases of these elements, in the same method. Most of those were relaxed by a learned potential and then loosely by DFT, which in a few left the potential's cell as it was.", "The energies of the metals with a U, and of O₂, F₂ and Cl₂, each have a shift that is fitted to measured formation enthalpies.", "In our tests on fluorides of Cr and Co, the method favoured the metal's higher valence by about 0.2 eV per metal atom, which bears on the energy above the hull.", "A label such as F1 counts that element's sites, in the structure's order.", "The formation energy is relative to grey Sn, V's fitted energy and F₂'s fitted energy.", "Our list of phases has no other structure of this formula, so none was compared.", "Its gap is called direct or indirect in the zone of the magnetic cell, which is twice as large as the crystal's primitive cell and folds its bands.", "In our tests on five chlorides and bromides, the gap in r²SCAN with a U was up to 1.5 eV too narrow. We have tested no fluoride, whose gap may be several eV too narrow.", "r²SCAN+U+rVV10 can choose the wrong magnetic order, or give one to a crystal that really has none."], "caution": "Some of these results are doubtful; see the notes after them.", "values": {"formation_energy_eV_per_atom": -2.525, "energy_above_hull_meV_per_atom": 105, "band_gap_eV": 1.42, "gap_is_direct": false, "least_direct_gap_eV": 1.52, "density_g_per_cm3": 5.08, "volume_Å3_per_atom": 14.6, "magnetic_order": "antiferromagnetic", "kind_of_order_is_decided_in_this_method": false, "net_moment_μB_per_formula_unit": 0.0, "formation_energy_with_spin_orbit_eV_per_atom": -2.518, "band_gap_with_spin_orbit_eV": 1.4, "dimensions_of_bonding": 2, "is_polar": false, "nearest_neighbours_Å": {"V–F": 2.07, "Sn–F": 2.17}, "neighbours": {"Sn": "5 F (1 at 2.17, 2 at 2.28 and 2 at 2.41 Å) [1 more F at 2.88 Å]", "V": "6 F (2 at 2.07 and 4 at 2.13 Å) [VF₆ octahedron, angles 71 to 109°]", "F1": "1 V at 2.07 Å and 2 Sn at 2.28 Å", "F2": "3 Sn (1 at 2.17 and 2 at 2.41 Å)", "F3": "2 V at 2.13 Å (109° apart)"}, "shortest_distances_of_other_pairs_Å": {"Sn–Sn": 3.45, "V–V": 3.45, "Sn–V": 3.51}, "lowest_mixture_of_other_formulas": [{"formula": "SnF2", "space_group": "Pbcn", "share_of_atoms": 0.5, "formation_energy_eV_per_atom": -2.426, "structure_is_from": "our own calculations"}, {"formula": "VF3", "space_group": "R-3c", "share_of_atoms": 0.444, "formation_energy_eV_per_atom": -3.19, "structure_is_from": "the Materials Project"}, {"formula": "Sn", "share_of_atoms": 0.056}], "energy_above_that_mixture_meV_per_atom": 105}, "structure": {"cell": {"a": 9.569, "b": 3.455, "c": 8.131, "beta": 102.05}, "sites": [["Sn", "4i", 0.2104, 0, 0.6936], ["V", "2a", 0, 0, 0], ["F", "4i", 0.1334, 0, 0.2354], ["F", "4i", 0.3514, 0, 0.5163], ["F", "4i", 0.3787, 0, 0.0309]], "relaxed_in": "r²SCAN+U+rVV10 (U = 1 eV on V)", "before_relaxation": {"source": "a calculated one from the Alexandria database", "space_group": "C2/m", "cell": {"a": 10.56, "b": 3.523, "c": 8.034, "beta": 96.6}, "sites": [["Sn", "4i", 0.2399, 0, 0.7103], ["V", "2a", 0, 0, 0], ["F", "4i", 0.1118, 0, 0.2367], ["F", "4i", 0.3407, 0, 0.4805], ["F", "4i", 0.3894, 0, 0.05]]}}, "notes_on_the_results": {"notes": ["Through its 5 F, Sn shares edges with 4 Sn, and corners with 2 V. Through its 6 F, V shares edges with 2 V, and corners with 4 Sn.", "The strongest bonds, judged by their lengths, form layers, and the shortest contact between those is F–F at 2.91 Å.", "The SnF₂ in the mixture lies 5 meV per atom below a measured form, which is in space group C2/c (COD 1523455).", "The magnetic order is undecided, since the lowest states are too close to rank with confidence.", "The gap depends on the order: in r²SCAN+U+rVV10 and on the same k-points, another state, with a net moment of 3.0 μB per formula unit, has a gap that is 0.12 eV narrower.", "Occupations of the d shells' natural orbitals, out of 1 for each spin, with U = 1 eV on V: V, majority 1.00, 0.99, 0.95, 0.11 × 2 and minority 0.10, 0.09, 0.03 × 3."]}, "run_times": {"relaxation_and_ground_state": ["The learned potential PET-OMat, first guess at the structure, which DFT may not use (9 atoms): 17 s on 4 vCPUs (AMD EPYC).", "r²SCAN+U+rVV10 single point, 8 runs (9 atoms): from 7 s (80 k-points, light settings) to 13 s (144 k-points, spin-polarised, light settings) on 4 vCPUs (AMD EPYC), summing to 83 s.", "r²SCAN+U+rVV10 single point, 13 runs (spin-polarised, light settings): from 5 s to 21 s (both of those: 18 atoms, 40 k-points) on 16 vCPUs (AMD EPYC), summing to 2.2 min.", "r²SCAN+U+rVV10 relaxation, 5 runs (spin-polarised): from 7 s (9 atoms, 80 k-points, 2 steps) to 18 s (18 atoms, 200 k-points, 2 steps) on 16 vCPUs (AMD EPYC), summing to 69 s.", "r²SCAN+U+rVV10 single point with band energies, 4 runs (18 atoms, spin-polarised): from 11 s (24 k-points, bands at 12 k-points) to 23 s (200 k-points, bands at 84 k-points) on 16 vCPUs (AMD EPYC), summing to 67 s.", "r²SCAN+U+rVV10+SOC single point with band energies (18 atoms, 24 k-points, bands at 12 k-points): 17 s on 16 vCPUs (AMD EPYC).", "Together these used 83 vCPU-minutes."]}}